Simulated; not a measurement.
{"material": "amorphous Ti₀.₈Ho₀.₂O₁.₁₆N₀.₅ on 4H-SiC", "family": "amorphous insulators on GaN and silicon carbide", "design": {"channel": "4H-SiC", "host": "Ti", "guest": "Ho", "share": 0.2, "nitrogen": 0.3}, "what": "one periodic stack of amorphous Ti₀.₈Ho₀.₂O₁.₁₆N₀.₅ and 4H-SiC(0001), with two interfaces", "formula": "Ho8Ti30C120H24N22O51Si120", "method": "Quenched from the melt with the learned potential PET-MAD, and partly relaxed in r²SCAN (our DFT code) with the channel's inner planes held. The barriers use this stack's line-up, HSE06 edges for the channel, and dielectric-dependent PBE0 edges for the vibrating glass. The channel is two mirrored halves, whose backs are capped with hydrogen and face each other across a gap.", "check_against_measurements": {"summary": "Barriers for holes were compared with 18 photoemission values from three groups, mostly of simple oxides on GaN. A change of insulator within one group's values was 0.63 eV off, against 1.03 eV for predicting no change, but among the metal oxides alone it was hardly better than predicting no change. Barriers for electrons failed the same check (1.6 eV off, no better than no change), and oxynitrides, the interface's own dipole and the other properties are unchecked.", "properties": {"barrier for holes": {"bar": "missed, with an error in a change of 0.63 eV, where 0.5 was allowed and predicting no change gives 1.03", "least_change_taken_as_resolved": "0.65 eV"}}, "failed": {"barrier for electrons": "an error in a change of 1.63 eV, against a bar of 0.50 and 1.60 for predicting no change"}}, "known_limit": "Against 12 measured cases on GaN and SiC, ten of this method's conduction edges were within about 0.8 eV, as often high as low. MgO's was about 3 eV too low, and that of an oxide of Al and Ti 1.5 eV too high. So a change in the barrier for electrons between insulators was no better than predicting none. Where our DFT code holds a lanthanide's 4f shell in the core, it uses pslibrary's PAW files with an added f projector. That projector was set by agreement with VASP, so a repeat in VASP isn't wholly independent.", "caveats": ["The learned potential treated Ho as Y. DFT has Ho with its 4f shell in the core, so the edges leave out any 4f levels.", "By our own rule, a cell is partly crystallised if its cations' strongest Bragg peak is over half a perfect crystal's. Glassy ones have 0.15 to 0.4 of it, and some lie between.", "The hybrid's gaps of these glasses can miss those of real films by about 2 eV either way. Silica's is 9.9 eV against a measured 8.9 (Afanas'ev and Stesmans, 2000), and MgO's barriers on GaN are 2.3 eV for holes and 0.1 for electrons, against a measured 1.2 and 2.8 (Supardan and colleagues, 2019)."], "quench_ps": 13.8, "partly_crystallised": false, "strongest_bragg_peak_of_the_cations": 0.359, "barriers_ev": {"electrons": -1.166, "holes": 1.395}, "r2scan_gap_at_one_k_point_ev": 0.979, "largest_force_left_ev_angstrom": 0.142, "structure_from_learned_potential": {"lattice_angstrom": [[9.228, 5.328, 0.0], [-9.228, 5.328, 0.0], [0.0, 0.0, 43.226]], "sites_fractional": [["Si", 0.0038, 0.5049, 0.6349], ["Si", 0.1662, 0.8361, 0.6343], ["Si", 0.0042, 0.005, 0.6343], ["Si", 0.1686, 0.3362, 0.6339], ["Si", 0.3348, 0.672, 0.6354], ["Si", 0.3367, 0.1734, 0.6346], ["Si", 0.5031, 0.5048, 0.6335], ["Si", 0.6687, 0.836, 0.6351], ["Si", 0.5058, 0.0041, 0.6352], ["Si", 0.6696, 0.3383, 0.6333], ["Si", 0.8351, 0.6705, 0.6336], ["Si", 0.8345, 0.1723, 0.6351], ["C", 0.1683, 0.6708, 0.6194], ["C", 0.3362, 0.0039, 0.6213], ["C", 0.1694, 0.1699, 0.6192], ["C", 0.3351, 0.5043, 0.6202], ["C", 0.5021, 0.8369, 0.6199], ["C", 0.5025, 0.337, 0.6191], ["C", 0.6688, 0.6702, 0.6192], ["C", 0.8364, 0.0048, 0.6207], ["C", 0.6683, 0.1708, 0.6194], ["C", 0.8361, 0.5033, 0.6193], ["C", 0.0016, 0.8379, 0.6192], ["C", 0.002, 0.3371, 0.6201], ["Si", 0.1669, 0.6674, 0.5761], ["Si", 0.3339, 0.0005, 0.5766], ["Si", 0.167, 0.167, 0.5758], ["Si", 0.3335, 0.501, 0.5762], ["Si", 0.5001, 0.8339, 0.5763], ["Si", 0.5003, 0.3337, 0.5757], ["Si", 0.6669, 0.6673, 0.5758], ["Si", 0.8338, 0.0009, 0.5765], ["Si", 0.6668, 0.1672, 0.5759], ["Si", 0.8338, 0.5004, 0.5758], ["Si", 0.0002, 0.8341, 0.5758], ["Si", 0.0001, 0.334, 0.5762], ["C", 0.1667, 0.5, 0.5613], ["C", 0.3333, 0.8333, 0.5613], ["C", 0.1667, 1.0, 0.5613], ["C", 0.3333, 0.3333, 0.5613], ["C", 0.5, 0.6667, 0.5613], ["C", 0.5, 0.1667, 0.5613], ["C", 0.6667, 0.5, 0.5613], ["C", 0.8333, 0.8333, 0.5613], ["C", 0.6667, 1.0, 0.5613], ["C", 0.8333, 0.3333, 0.5613], ["C", 0.0, 0.6667, 0.5613], ["C", 0.0, 0.1667, 0.5613], ["Si", 0.1667, 0.5, 0.5175], ["Si", 0.3333, 0.8333, 0.5175], ["Si", 0.1667, 1.0, 0.5175], ["Si", 0.3333, 0.3333, 0.5175], ["Si", 0.5, 0.6667, 0.5175], ["Si", 0.5, 0.1667, 0.5175], ["Si", 0.6667, 0.5, 0.5175], ["Si", 0.8333, 0.8333, 0.5175], ["Si", 0.6667, 1.0, 0.5175], ["Si", 0.8333, 0.3333, 0.5175], ["Si", 0.0, 0.6667, 0.5175], ["Si", 0.0, 0.1667, 0.5175], ["C", 0.1667, 0.6667, 0.5029], ["C", 0.3333, 0.0, 0.5029], ["C", 0.1667, 0.1667, 0.5029], ["C", 0.3333, 0.5, 0.5029], ["C", 0.5, 0.8333, 0.5029], ["C", 0.5, 0.3333, 0.5029], ["C", 0.6667, 0.6667, 0.5029], ["C", 0.8333, 0.0, 0.5029], ["C", 0.6667, 0.1667, 0.5029], ["C", 0.8333, 0.5, 0.5029], ["C", 0.0, 0.8333, 0.5029], ["C", 0.0, 0.3333, 0.5029], ["Si", 0.1667, 0.6667, 0.4592], ["Si", 0.3333, 0.0, 0.4592], ["Si", 0.1667, 0.1667, 0.4592], ["Si", 0.3333, 0.5, 0.4592], ["Si", 0.5, 0.8333, 0.4592], ["Si", 0.5, 0.3333, 0.4592], ["Si", 0.6667, 0.6667, 0.4592], ["Si", 0.8333, 0.0, 0.4592], ["Si", 0.6667, 0.1667, 0.4592], ["Si", 0.8333, 0.5, 0.4592], ["Si", 0.0, 0.8333, 0.4592], ["Si", 0.0, 0.3333, 0.4592], ["C", 1.0, 0.5, 0.4448], ["C", 0.1667, 0.8333, 0.4448], ["C", 0.0, 0.0, 0.4448], ["C", 0.1667, 0.3333, 0.4448], ["C", 0.3333, 0.6667, 0.4448], ["C", 0.3333, 0.1667, 0.4448], ["C", 0.5, 0.5, 0.4448], ["C", 0.6667, 0.8333, 0.4448], ["C", 0.5, 1.0, 0.4448], ["C", 0.6667, 0.3333, 0.4448], ["C", 0.8333, 0.6667, 0.4448], ["C", 0.8333, 0.1667, 0.4448], ["Si", 1.0, 0.5, 0.401], ["Si", 0.1667, 0.8333, 0.401], ["Si", 0.0, 0.0, 0.401], ["Si", 0.1667, 0.3333, 0.401], ["Si", 0.3333, 0.6667, 0.401], ["Si", 0.3333, 0.1667, 0.401], ["Si", 0.5, 0.5, 0.401], ["Si", 0.6667, 0.8333, 0.401], ["Si", 0.5, 1.0, 0.401], ["Si", 0.6667, 0.3333, 0.401], ["Si", 0.8333, 0.6667, 0.401], ["Si", 0.8333, 0.1667, 0.401], ["C", 0.1667, 0.6667, 0.3864], ["C", 0.3333, 0.0, 0.3864], ["C", 0.1667, 0.1667, 0.3864], ["C", 0.3333, 0.5, 0.3864], ["C", 0.5, 0.8333, 0.3864], ["C", 0.5, 0.3333, 0.3864], ["C", 0.6667, 0.6667, 0.3864], ["C", 0.8333, 0.0, 0.3864], ["C", 0.6667, 0.1667, 0.3864], ["C", 0.8333, 0.5, 0.3864], ["C", 0.0, 0.8333, 0.3864], ["C", 0.0, 0.3333, 0.3864], ["H", 0.1667, 0.6667, 0.3616], ["H", 0.3333, 0.0, 0.3616], ["H", 0.1667, 0.1667, 0.3616], ["H", 0.3333, 0.5, 0.3616], ["H", 0.5, 0.8333, 0.3616], ["H", 0.5, 0.3333, 0.3616], ["H", 0.6667, 0.6667, 0.3616], ["H", 0.8333, 0.0, 0.3616], ["H", 0.6667, 0.1667, 0.3616], ["H", 0.8333, 0.5, 0.3616], ["H", 0.0, 0.8333, 0.3616], ["H", 0.0, 0.3333, 0.3616], ["Si", 0.996, 0.5032, 0.9985], ["Si", 0.1644, 0.8349, 0.9998], ["Si", 0.9983, 0.0009, 0.0002], ["Si", 0.1634, 0.3351, 0.9999], ["Si", 0.3276, 0.6654, 0.9992], ["Si", 0.3319, 0.17, 0.0012], ["Si", 0.4943, 0.4977, 0.9997], ["Si", 0.6624, 0.83, 0.9979], ["Si", 0.5019, 0.0057, 0.0007], ["Si", 0.6672, 0.3373, 0.001], ["Si", 0.8316, 0.6698, 0.9998], ["Si", 0.8324, 0.1648, 0.9997], ["C", 0.1637, 0.6675, 0.0143], ["C", 0.3317, 0.0021, 0.0147], ["C", 0.1646, 0.1692, 0.0147], ["C", 0.3301, 0.5005, 0.0143], ["C", 0.4968, 0.8333, 0.0133], ["C", 0.4984, 0.3347, 0.0151], ["C", 0.6619, 0.6644, 0.0141], ["C", 0.83, 0.9972, 0.0141], ["C", 0.6694, 0.1703, 0.015], ["C", 0.8327, 0.5032, 0.0146], ["C", 0.9989, 0.8357, 0.0148], ["C", 0.9976, 0.3356, 0.0137], ["Si", 0.1661, 0.6668, 0.0579], ["Si", 0.3329, 0.0001, 0.0582], ["Si", 0.1662, 0.1671, 0.0583], ["Si", 0.3329, 0.5003, 0.0581], ["Si", 0.4994, 0.833, 0.0575], ["Si", 0.4999, 0.3338, 0.0585], ["Si", 0.6657, 0.6662, 0.0578], ["Si", 0.8324, 0.9989, 0.0579], ["Si", 0.6676, 0.1674, 0.0583], ["Si", 0.8336, 0.5007, 0.0581], ["Si", 0.9998, 0.8337, 0.0582], ["Si", 0.9995, 0.334, 0.0578], ["C", 0.1667, 0.5, 0.0727], ["C", 0.3333, 0.8333, 0.0727], ["C", 0.1667, 1.0, 0.0727], ["C", 0.3333, 0.3333, 0.0727], ["C", 0.5, 0.6667, 0.0727], ["C", 0.5, 0.1667, 0.0727], ["C", 0.6667, 0.5, 0.0727], ["C", 0.8333, 0.8333, 0.0727], ["C", 0.6667, 1.0, 0.0727], ["C", 0.8333, 0.3333, 0.0727], ["C", 0.0, 0.6667, 0.0727], ["C", 0.0, 0.1667, 0.0727], ["Si", 0.1667, 0.5, 0.1165], ["Si", 0.3333, 0.8333, 0.1165], ["Si", 0.1667, 1.0, 0.1165], ["Si", 0.3333, 0.3333, 0.1165], ["Si", 0.5, 0.6667, 0.1165], ["Si", 0.5, 0.1667, 0.1165], ["Si", 0.6667, 0.5, 0.1165], ["Si", 0.8333, 0.8333, 0.1165], ["Si", 0.6667, 1.0, 0.1165], ["Si", 0.8333, 0.3333, 0.1165], ["Si", 0.0, 0.6667, 0.1165], ["Si", 0.0, 0.1667, 0.1165], ["C", 0.1667, 0.6667, 0.1311], ["C", 0.3333, 0.0, 0.1311], ["C", 0.1667, 0.1667, 0.1311], ["C", 0.3333, 0.5, 0.1311], ["C", 0.5, 0.8333, 0.1311], ["C", 0.5, 0.3333, 0.1311], ["C", 0.6667, 0.6667, 0.1311], ["C", 0.8333, 0.0, 0.1311], ["C", 0.6667, 0.1667, 0.1311], ["C", 0.8333, 0.5, 0.1311], ["C", 0.0, 0.8333, 0.1311], ["C", 0.0, 0.3333, 0.1311], ["Si", 0.1667, 0.6667, 0.1748], ["Si", 0.3333, 0.0, 0.1748], ["Si", 0.1667, 0.1667, 0.1748], ["Si", 0.3333, 0.5, 0.1748], ["Si", 0.5, 0.8333, 0.1748], ["Si", 0.5, 0.3333, 0.1748], ["Si", 0.6667, 0.6667, 0.1748], ["Si", 0.8333, 0.0, 0.1748], ["Si", 0.6667, 0.1667, 0.1748], ["Si", 0.8333, 0.5, 0.1748], ["Si", 0.0, 0.8333, 0.1748], ["Si", 0.0, 0.3333, 0.1748], ["C", 1.0, 0.5, 0.1892], ["C", 0.1667, 0.8333, 0.1892], ["C", 0.0, 0.0, 0.1892], ["C", 0.1667, 0.3333, 0.1892], ["C", 0.3333, 0.6667, 0.1892], ["C", 0.3333, 0.1667, 0.1892], ["C", 0.5, 0.5, 0.1892], ["C", 0.6667, 0.8333, 0.1892], ["C", 0.5, 1.0, 0.1892], ["C", 0.6667, 0.3333, 0.1892], ["C", 0.8333, 0.6667, 0.1892], ["C", 0.8333, 0.1667, 0.1892], ["Si", 1.0, 0.5, 0.233], ["Si", 0.1667, 0.8333, 0.233], ["Si", 0.0, 0.0, 0.233], ["Si", 0.1667, 0.3333, 0.233], ["Si", 0.3333, 0.6667, 0.233], ["Si", 0.3333, 0.1667, 0.233], ["Si", 0.5, 0.5, 0.233], ["Si", 0.6667, 0.8333, 0.233], ["Si", 0.5, 1.0, 0.233], ["Si", 0.6667, 0.3333, 0.233], ["Si", 0.8333, 0.6667, 0.233], ["Si", 0.8333, 0.1667, 0.233], ["C", 0.1667, 0.6667, 0.2476], ["C", 0.3333, 0.0, 0.2476], ["C", 0.1667, 0.1667, 0.2476], ["C", 0.3333, 0.5, 0.2476], ["C", 0.5, 0.8333, 0.2476], ["C", 0.5, 0.3333, 0.2476], ["C", 0.6667, 0.6667, 0.2476], ["C", 0.8333, 0.0, 0.2476], ["C", 0.6667, 0.1667, 0.2476], ["C", 0.8333, 0.5, 0.2476], ["C", 0.0, 0.8333, 0.2476], ["C", 0.0, 0.3333, 0.2476], ["H", 0.1667, 0.6667, 0.2723], ["H", 0.3333, 0.0, 0.2723], ["H", 0.1667, 0.1667, 0.2723], ["H", 0.3333, 0.5, 0.2723], ["H", 0.5, 0.8333, 0.2723], ["H", 0.5, 0.3333, 0.2723], ["H", 0.6667, 0.6667, 0.2723], ["H", 0.8333, 0.0, 0.2723], ["H", 0.6667, 0.1667, 0.2723], ["H", 0.8333, 0.5, 0.2723], ["H", 0.0, 0.8333, 0.2723], ["H", 0.0, 0.3333, 0.2723], ["O", 0.1623, 0.3385, 0.9613], ["Ti", 0.3479, 0.1435, 0.7451], ["O", 0.9945, 0.6791, 0.7196], ["O", 0.9826, 0.2137, 0.7916], ["Ti", 0.6647, 0.3311, 0.752], ["N", 0.2976, 0.4703, 0.9024], ["O", 0.6579, 0.3382, 0.9633], ["O", 0.0377, 0.2021, 0.7275], ["O", 0.1547, 0.0301, 0.7267], ["O", 0.6076, 0.6169, 0.8742], ["O", 0.8668, 0.0062, 0.9006], ["Ti", 0.3285, 0.6319, 0.8128], ["O", 0.4103, 0.8029, 0.7844], ["N", 0.1507, 0.6324, 0.9008], ["Ti", 0.137, 0.4974, 0.9337], ["Ti", 0.3201, 0.3393, 0.9303], ["N", 0.8469, 0.6764, 0.6732], ["N", 0.5251, 0.1964, 0.7245], ["O", 0.5087, 0.4977, 0.6714], ["Ti", 0.9783, 0.8264, 0.6975], ["O", 0.7935, 0.8339, 0.7865], ["O", 0.0139, 0.0162, 0.962], ["O", 0.4651, 0.0774, 0.8286], ["Ho", 0.6476, 0.6476, 0.9307], ["O", 0.6691, 0.0258, 0.7273], ["O", 0.3432, 0.1957, 0.6726], ["Ho", 0.0372, 0.3876, 0.7502], ["Ti", 0.42, 0.4593, 0.7602], ["O", 0.6187, 0.1885, 0.9034], ["N", 0.2642, 0.4536, 0.7826], ["Ti", 0.2652, 0.8003, 0.7595], ["O", 0.8626, 0.8416, 0.8567], ["Ti", 0.7907, 0.6242, 0.8642], ["Ti", 0.092, 0.3327, 0.8723], ["O", 0.0918, 0.7625, 0.7805], ["Ti", 0.9756, 0.6725, 0.9358], ["O", 0.8438, 0.1524, 0.9621], ["O", 0.3457, 0.0095, 0.7762], ["Ti", 0.2992, 0.0969, 0.8124], ["Ti", 0.3283, 0.6515, 0.8755], ["N", 0.1591, 0.84, 0.96], ["Ti", 0.7271, 0.6917, 0.761], ["O", 0.3418, 0.042, 0.9181], ["Ti", 0.9598, 0.1384, 0.9323], ["O", 0.0723, 0.1729, 0.8521], ["O", 0.3432, 0.8722, 0.8768], ["Ti", 0.182, 0.6865, 0.6964], ["N", 0.3901, 0.2934, 0.8363], ["O", 0.8556, 0.8208, 0.7307], ["O", 0.7772, 0.5501, 0.7823], ["Ho", 0.6757, 0.879, 0.8633], ["O", 0.5501, 0.5588, 0.798], ["O", 0.8232, 0.1803, 0.6726], ["O", 0.5423, 0.6476, 0.7431], ["Ti", 0.8422, 0.2356, 0.8137], ["Ti", 0.1493, 0.7754, 0.8698], ["Ho", 0.3735, 0.848, 0.9303], ["O", 0.4755, 0.4839, 0.9612], ["N", 0.4521, 0.3386, 0.9029], ["Ti", 0.5088, 0.3619, 0.6971], ["N", 0.5119, 0.0316, 0.9619], ["N", 0.259, 0.4633, 0.8462], ["O", 0.9317, 0.3351, 0.8526], ["Ti", 0.5203, 0.1822, 0.9408], ["N", 0.7039, 0.0458, 0.826], ["O", 0.9739, 0.4559, 0.794], ["Ti", 0.1828, 0.2915, 0.8111], ["N", 0.1859, 0.1415, 0.7884], ["Ti", 0.4251, 0.44, 0.87], ["O", 0.702, 0.438, 0.846], ["Ti", 0.675, 0.1494, 0.7001], ["O", 0.1466, 0.1563, 0.9133], ["N", 0.3256, 0.6796, 0.6748], ["N", 0.0012, 0.5186, 0.9583], ["Ti", 0.5735, 0.4107, 0.8104], ["Ho", 0.9757, 0.0221, 0.761], ["O", 0.6715, 0.3463, 0.6723], ["O", 0.4729, 0.728, 0.8402], ["O", 0.3316, 0.8668, 0.7222], ["Ho", 0.4297, 0.1386, 0.8736], ["O", 0.1536, 0.8321, 0.6726], ["Ho", 0.5222, 0.8054, 0.7075], ["O", 0.6543, 0.8133, 0.9607], ["Ti", 0.162, 0.9903, 0.9361], ["O", 0.9726, 0.6743, 0.8429], ["N", 0.3462, 0.3214, 0.7253], ["O", 0.3084, 0.652, 0.961], ["Ti", 0.1629, 0.1919, 0.6999], ["O", 0.164, 0.3195, 0.6715], ["O", 0.2117, 0.6741, 0.8362], ["N", 0.4773, 0.3052, 0.7754], ["Ti", 0.8598, 0.5212, 0.6967], ["O", 0.1891, 0.6123, 0.7388], ["N", 0.8254, 0.5806, 0.9022], ["Ti", 0.0232, 0.9852, 0.8753], ["O", 0.335, 0.1816, 0.9626], ["O", 0.6658, 0.4844, 0.7252], ["Ho", 0.8257, 0.3697, 0.8931], ["O", 0.8239, 0.3506, 0.7263], ["O", 0.023, 0.0083, 0.673], ["Ti", 0.9591, 0.6118, 0.8014], ["O", 0.6657, 0.8305, 0.6721], ["N", 0.0623, 0.8613, 0.9021], ["O", 0.188, 0.9908, 0.8493], ["N", 0.9966, 0.3157, 0.9119], ["O", 0.4944, 0.7666, 0.9006], ["N", 0.6926, 0.2242, 0.7868], ["Ti", 0.5577, 0.0301, 0.7999], ["N", 0.8387, 0.6763, 0.9605], ["O", 0.5284, 0.0143, 0.6732], ["N", 0.0083, 0.5192, 0.6747]]}, "structure_after_r2scan": {"lattice_angstrom": [[9.228, 5.328, 0.0], [-9.228, 5.328, 0.0], [0.0, 0.0, 43.226]], "sites_fractional": [["Si", 0.0037, 0.5011, 0.6344], ["Si", 0.1666, 0.8328, 0.6342], ["Si", 0.0039, 0.0014, 0.6342], ["Si", 0.1679, 0.3319, 0.634], ["Si", 0.3347, 0.6682, 0.635], ["Si", 0.3364, 0.17, 0.6343], ["Si", 0.503, 0.5012, 0.6336], ["Si", 0.668, 0.8326, 0.6349], ["Si", 0.505, 0.0005, 0.6347], ["Si", 0.6691, 0.3348, 0.6332], ["Si", 0.8348, 0.6671, 0.6334], ["Si", 0.8341, 0.1685, 0.6348], ["C", 0.1685, 0.668, 0.6193], ["C", 0.3359, 0.001, 0.6214], ["C", 0.1691, 0.1667, 0.6193], ["C", 0.3347, 0.5004, 0.6204], ["C", 0.5019, 0.8338, 0.6198], ["C", 0.5023, 0.3342, 0.6192], ["C", 0.6683, 0.6671, 0.6194], ["C", 0.836, 0.0015, 0.6208], ["C", 0.6681, 0.1679, 0.6194], ["C", 0.8357, 0.5002, 0.6193], ["C", 0.0017, 0.8348, 0.6193], ["C", 0.002, 0.3336, 0.6201], ["Si", 0.1669, 0.6669, 0.5759], ["Si", 0.3338, 1.0, 0.5765], ["Si", 0.1669, 0.1664, 0.5758], ["Si", 0.3335, 0.5002, 0.5762], ["Si", 0.5001, 0.8333, 0.5762], ["Si", 0.5003, 0.3333, 0.5756], ["Si", 0.6668, 0.6667, 0.5758], ["Si", 0.8338, 0.0003, 0.5764], ["Si", 0.6668, 0.1667, 0.5758], ["Si", 0.8337, 0.4999, 0.5757], ["Si", 0.0002, 0.8336, 0.5757], ["Si", 0.0002, 0.3333, 0.5761], ["C", 0.1667, 0.5, 0.5613], ["C", 0.3333, 0.8333, 0.5613], ["C", 0.1667, 1.0, 0.5613], ["C", 0.3333, 0.3333, 0.5613], ["C", 0.5, 0.6667, 0.5613], ["C", 0.5, 0.1667, 0.5613], ["C", 0.6667, 0.5, 0.5613], ["C", 0.8333, 0.8333, 0.5613], ["C", 0.6667, 1.0, 0.5613], ["C", 0.8333, 0.3333, 0.5613], ["C", 0.0, 0.6667, 0.5613], ["C", 0.0, 0.1667, 0.5613], ["Si", 0.1667, 0.5, 0.5175], ["Si", 0.3333, 0.8333, 0.5175], ["Si", 0.1667, 1.0, 0.5175], ["Si", 0.3333, 0.3333, 0.5175], ["Si", 0.5, 0.6667, 0.5175], ["Si", 0.5, 0.1667, 0.5175], ["Si", 0.6667, 0.5, 0.5175], ["Si", 0.8333, 0.8333, 0.5175], ["Si", 0.6667, 1.0, 0.5175], ["Si", 0.8333, 0.3333, 0.5175], ["Si", 0.0, 0.6667, 0.5175], ["Si", 0.0, 0.1667, 0.5175], ["C", 0.1667, 0.6667, 0.5029], ["C", 0.3333, 0.0, 0.5029], ["C", 0.1667, 0.1667, 0.5029], ["C", 0.3333, 0.5, 0.5029], ["C", 0.5, 0.8333, 0.5029], ["C", 0.5, 0.3333, 0.5029], ["C", 0.6667, 0.6667, 0.5029], ["C", 0.8333, 0.0, 0.5029], ["C", 0.6667, 0.1667, 0.5029], ["C", 0.8333, 0.5, 0.5029], ["C", 0.0, 0.8333, 0.5029], ["C", 0.0, 0.3333, 0.5029], ["Si", 0.1667, 0.6667, 0.4592], ["Si", 0.3333, 0.0, 0.4592], ["Si", 0.1667, 0.1667, 0.4592], ["Si", 0.3333, 0.5, 0.4592], ["Si", 0.5, 0.8333, 0.4592], ["Si", 0.5, 0.3333, 0.4592], ["Si", 0.6667, 0.6667, 0.4592], ["Si", 0.8333, 0.0, 0.4592], ["Si", 0.6667, 0.1667, 0.4592], ["Si", 0.8333, 0.5, 0.4592], ["Si", 0.0, 0.8333, 0.4592], ["Si", 0.0, 0.3333, 0.4592], ["C", 1.0, 0.5, 0.4448], ["C", 0.1667, 0.8333, 0.4448], ["C", 0.0, 0.0, 0.4448], ["C", 0.1667, 0.3333, 0.4448], ["C", 0.3333, 0.6667, 0.4448], ["C", 0.3333, 0.1667, 0.4448], ["C", 0.5, 0.5, 0.4448], ["C", 0.6667, 0.8333, 0.4448], ["C", 0.5, 1.0, 0.4448], ["C", 0.6667, 0.3333, 0.4448], ["C", 0.8333, 0.6667, 0.4448], ["C", 0.8333, 0.1667, 0.4448], ["Si", 1.0, 0.5, 0.401], ["Si", 0.1667, 0.8333, 0.401], ["Si", 0.0, 0.0, 0.401], ["Si", 0.1667, 0.3333, 0.401], ["Si", 0.3333, 0.6667, 0.401], ["Si", 0.3333, 0.1667, 0.401], ["Si", 0.5, 0.5, 0.401], ["Si", 0.6667, 0.8333, 0.401], ["Si", 0.5, 1.0, 0.401], ["Si", 0.6667, 0.3333, 0.401], ["Si", 0.8333, 0.6667, 0.401], ["Si", 0.8333, 0.1667, 0.401], ["C", 0.1667, 0.6667, 0.3864], ["C", 0.3333, 0.0, 0.3864], ["C", 0.1667, 0.1667, 0.3864], ["C", 0.3333, 0.5, 0.3864], ["C", 0.5, 0.8333, 0.3864], ["C", 0.5, 0.3333, 0.3864], ["C", 0.6667, 0.6667, 0.3864], ["C", 0.8333, 0.0, 0.3864], ["C", 0.6667, 0.1667, 0.3864], ["C", 0.8333, 0.5, 0.3864], ["C", 0.0, 0.8333, 0.3864], ["C", 0.0, 0.3333, 0.3864], ["H", 0.1667, 0.6667, 0.3616], ["H", 0.3333, 0.0, 0.3616], ["H", 0.1667, 0.1667, 0.3616], ["H", 0.3333, 0.5, 0.3616], ["H", 0.5, 0.8333, 0.3616], ["H", 0.5, 0.3333, 0.3616], ["H", 0.6667, 0.6667, 0.3616], ["H", 0.8333, 0.0, 0.3616], ["H", 0.6667, 0.1667, 0.3616], ["H", 0.8333, 0.5, 0.3616], ["H", 0.0, 0.8333, 0.3616], ["H", 0.0, 0.3333, 0.3616], ["Si", 0.9957, 0.5008, 0.9986], ["Si", 0.1641, 0.8324, 0.9998], ["Si", 0.9984, 0.999, 0.0003], ["Si", 0.1634, 0.3326, 1.0], ["Si", 0.3275, 0.6633, 0.9993], ["Si", 0.3315, 0.1673, 0.0011], ["Si", 0.4943, 0.4956, 0.9996], ["Si", 0.6621, 0.8282, 0.9979], ["Si", 0.5012, 0.0027, 0.0006], ["Si", 0.6661, 0.3341, 0.0007], ["Si", 0.8311, 0.6674, 0.9995], ["Si", 0.832, 0.1625, 0.9999], ["C", 0.1636, 0.6655, 0.0142], ["C", 0.3315, 0.0, 0.0145], ["C", 0.1646, 0.167, 0.0145], ["C", 0.3303, 0.4986, 0.014], ["C", 0.4967, 0.8313, 0.0132], ["C", 0.4981, 0.3326, 0.0148], ["C", 0.662, 0.6629, 0.0138], ["C", 0.83, 0.9954, 0.0139], ["C", 0.6688, 0.1681, 0.0147], ["C", 0.8316, 0.5006, 0.0142], ["C", 0.9984, 0.8335, 0.0146], ["C", 0.9974, 0.3334, 0.0135], ["Si", 0.1659, 0.6664, 0.0579], ["Si", 0.3327, 0.9997, 0.0582], ["Si", 0.1663, 0.1668, 0.0583], ["Si", 0.3329, 0.4999, 0.058], ["Si", 0.4993, 0.8326, 0.0576], ["Si", 0.4998, 0.3334, 0.0584], ["Si", 0.6657, 0.6658, 0.0578], ["Si", 0.8324, 0.9985, 0.0579], ["Si", 0.6675, 0.167, 0.0583], ["Si", 0.8333, 0.5001, 0.058], ["Si", 0.9996, 0.8333, 0.0581], ["Si", 0.9994, 0.3336, 0.0578], ["C", 0.1667, 0.5, 0.0727], ["C", 0.3333, 0.8333, 0.0727], ["C", 0.1667, 1.0, 0.0727], ["C", 0.3333, 0.3333, 0.0727], ["C", 0.5, 0.6667, 0.0727], ["C", 0.5, 0.1667, 0.0727], ["C", 0.6667, 0.5, 0.0727], ["C", 0.8333, 0.8333, 0.0727], ["C", 0.6667, 1.0, 0.0727], ["C", 0.8333, 0.3333, 0.0727], ["C", 0.0, 0.6667, 0.0727], ["C", 0.0, 0.1667, 0.0727], ["Si", 0.1667, 0.5, 0.1165], ["Si", 0.3333, 0.8333, 0.1165], ["Si", 0.1667, 1.0, 0.1165], ["Si", 0.3333, 0.3333, 0.1165], ["Si", 0.5, 0.6667, 0.1165], ["Si", 0.5, 0.1667, 0.1165], ["Si", 0.6667, 0.5, 0.1165], ["Si", 0.8333, 0.8333, 0.1165], ["Si", 0.6667, 1.0, 0.1165], ["Si", 0.8333, 0.3333, 0.1165], ["Si", 0.0, 0.6667, 0.1165], ["Si", 0.0, 0.1667, 0.1165], ["C", 0.1667, 0.6667, 0.1311], ["C", 0.3333, 0.0, 0.1311], ["C", 0.1667, 0.1667, 0.1311], ["C", 0.3333, 0.5, 0.1311], ["C", 0.5, 0.8333, 0.1311], ["C", 0.5, 0.3333, 0.1311], ["C", 0.6667, 0.6667, 0.1311], ["C", 0.8333, 0.0, 0.1311], ["C", 0.6667, 0.1667, 0.1311], ["C", 0.8333, 0.5, 0.1311], ["C", 0.0, 0.8333, 0.1311], ["C", 0.0, 0.3333, 0.1311], ["Si", 0.1667, 0.6667, 0.1748], ["Si", 0.3333, 0.0, 0.1748], ["Si", 0.1667, 0.1667, 0.1748], ["Si", 0.3333, 0.5, 0.1748], ["Si", 0.5, 0.8333, 0.1748], ["Si", 0.5, 0.3333, 0.1748], ["Si", 0.6667, 0.6667, 0.1748], ["Si", 0.8333, 0.0, 0.1748], ["Si", 0.6667, 0.1667, 0.1748], ["Si", 0.8333, 0.5, 0.1748], ["Si", 0.0, 0.8333, 0.1748], ["Si", 0.0, 0.3333, 0.1748], ["C", 1.0, 0.5, 0.1892], ["C", 0.1667, 0.8333, 0.1892], ["C", 0.0, 0.0, 0.1892], ["C", 0.1667, 0.3333, 0.1892], ["C", 0.3333, 0.6667, 0.1892], ["C", 0.3333, 0.1667, 0.1892], ["C", 0.5, 0.5, 0.1892], ["C", 0.6667, 0.8333, 0.1892], ["C", 0.5, 1.0, 0.1892], ["C", 0.6667, 0.3333, 0.1892], ["C", 0.8333, 0.6667, 0.1892], ["C", 0.8333, 0.1667, 0.1892], ["Si", 1.0, 0.5, 0.233], ["Si", 0.1667, 0.8333, 0.233], ["Si", 0.0, 0.0, 0.233], ["Si", 0.1667, 0.3333, 0.233], ["Si", 0.3333, 0.6667, 0.233], ["Si", 0.3333, 0.1667, 0.233], ["Si", 0.5, 0.5, 0.233], ["Si", 0.6667, 0.8333, 0.233], ["Si", 0.5, 1.0, 0.233], ["Si", 0.6667, 0.3333, 0.233], ["Si", 0.8333, 0.6667, 0.233], ["Si", 0.8333, 0.1667, 0.233], ["C", 0.1667, 0.6667, 0.2476], ["C", 0.3333, 0.0, 0.2476], ["C", 0.1667, 0.1667, 0.2476], ["C", 0.3333, 0.5, 0.2476], ["C", 0.5, 0.8333, 0.2476], ["C", 0.5, 0.3333, 0.2476], ["C", 0.6667, 0.6667, 0.2476], ["C", 0.8333, 0.0, 0.2476], ["C", 0.6667, 0.1667, 0.2476], ["C", 0.8333, 0.5, 0.2476], ["C", 0.0, 0.8333, 0.2476], ["C", 0.0, 0.3333, 0.2476], ["H", 0.1667, 0.6667, 0.2723], ["H", 0.3333, 0.0, 0.2723], ["H", 0.1667, 0.1667, 0.2723], ["H", 0.3333, 0.5, 0.2723], ["H", 0.5, 0.8333, 0.2723], ["H", 0.5, 0.3333, 0.2723], ["H", 0.6667, 0.6667, 0.2723], ["H", 0.8333, 0.0, 0.2723], ["H", 0.6667, 0.1667, 0.2723], ["H", 0.8333, 0.5, 0.2723], ["H", 0.0, 0.8333, 0.2723], ["H", 0.0, 0.3333, 0.2723], ["O", 0.1615, 0.3324, 0.9611], ["Ti", 0.3451, 0.1292, 0.745], ["O", 0.9932, 0.6699, 0.7195], ["O", 0.9825, 0.197, 0.7914], ["Ti", 0.6642, 0.3174, 0.7514], ["N", 0.301, 0.463, 0.9033], ["O", 0.6552, 0.3308, 0.9627], ["O", 0.0352, 0.1894, 0.7278], ["O", 0.1529, 0.0184, 0.7267], ["O", 0.6054, 0.6037, 0.8749], ["O", 0.8653, 0.9983, 0.9004], ["Ti", 0.3233, 0.6145, 0.8134], ["O", 0.4017, 0.7825, 0.7852], ["N", 0.1608, 0.6289, 0.9014], ["Ti", 0.1374, 0.4933, 0.9344], ["Ti", 0.3218, 0.3333, 0.931], ["N", 0.8461, 0.6687, 0.6733], ["N", 0.5235, 0.185, 0.7243], ["O", 0.5084, 0.4916, 0.6717], ["Ti", 0.98, 0.8181, 0.697], ["O", 0.7945, 0.8207, 0.7862], ["O", 0.0145, 0.0126, 0.9617], ["O", 0.4688, 0.0726, 0.8276], ["Ho", 0.6449, 0.6467, 0.9311], ["O", 0.6657, 0.0101, 0.7265], ["O", 0.3428, 0.1905, 0.6726], ["Ho", 0.0328, 0.3724, 0.7505], ["Ti", 0.4185, 0.446, 0.761], ["O", 0.6188, 0.1788, 0.9028], ["N", 0.2621, 0.439, 0.7835], ["Ti", 0.2603, 0.783, 0.7595], ["O", 0.8567, 0.8268, 0.8575], ["Ti", 0.7883, 0.6088, 0.8649], ["Ti", 0.0904, 0.3105, 0.8733], ["O", 0.0864, 0.7423, 0.7806], ["Ti", 0.9724, 0.6664, 0.936], ["O", 0.8425, 0.149, 0.962], ["O", 0.3421, 0.9936, 0.7759], ["Ti", 0.2997, 0.0823, 0.8126], ["Ti", 0.3255, 0.6354, 0.8768], ["N", 0.1589, 0.8354, 0.9596], ["Ti", 0.728, 0.6791, 0.7603], ["O", 0.3421, 0.0336, 0.9176], ["Ti", 0.9585, 0.1326, 0.9331], ["O", 0.071, 0.1525, 0.8512], ["O", 0.3485, 0.8698, 0.8762], ["Ti", 0.182, 0.6757, 0.6961], ["N", 0.3845, 0.2778, 0.8362], ["O", 0.8541, 0.8102, 0.7305], ["O", 0.7737, 0.5333, 0.783], ["Ho", 0.6691, 0.8602, 0.8632], ["O", 0.5459, 0.5421, 0.7989], ["O", 0.8224, 0.1741, 0.6724], ["O", 0.54, 0.6342, 0.7437], ["Ti", 0.8427, 0.2178, 0.8138], ["Ti", 0.1582, 0.7765, 0.8674], ["Ho", 0.3737, 0.8408, 0.9297], ["O", 0.4783, 0.4814, 0.9608], ["N", 0.4474, 0.3237, 0.9028], ["Ti", 0.5056, 0.3535, 0.6968], ["N", 0.5092, 0.0231, 0.9615], ["N", 0.2533, 0.4466, 0.8474], ["O", 0.9293, 0.3127, 0.8532], ["Ti", 0.5203, 0.1736, 0.9406], ["N", 0.7008, 0.0272, 0.8256], ["O", 0.9713, 0.4379, 0.7946], ["Ti", 0.1798, 0.2712, 0.8113], ["N", 0.1862, 0.1275, 0.7878], ["Ti", 0.4238, 0.4253, 0.8701], ["O", 0.6975, 0.4203, 0.8472], ["Ti", 0.6726, 0.1356, 0.6995], ["O", 0.1431, 0.1523, 0.9124], ["N", 0.3259, 0.6731, 0.6746], ["N", 0.0012, 0.5161, 0.9579], ["Ti", 0.5723, 0.3965, 0.8104], ["Ho", 0.9758, 0.0096, 0.7605], ["O", 0.6711, 0.3415, 0.6723], ["O", 0.4683, 0.7109, 0.8405], ["O", 0.3286, 0.852, 0.7225], ["Ho", 0.4319, 0.1271, 0.8732], ["O", 0.1527, 0.8238, 0.6727], ["Ho", 0.5222, 0.7912, 0.7075], ["O", 0.654, 0.8106, 0.9606], ["Ti", 0.1635, 0.9846, 0.9361], ["O", 0.9684, 0.6598, 0.843], ["N", 0.344, 0.309, 0.7258], ["O", 0.3086, 0.6487, 0.9609], ["Ti", 0.1619, 0.1839, 0.6997], ["O", 0.1628, 0.3122, 0.6718], ["O", 0.2089, 0.6625, 0.8374], ["N", 0.4776, 0.29, 0.7757], ["Ti", 0.8587, 0.5124, 0.6965], ["O", 0.1838, 0.5958, 0.7385], ["N", 0.8275, 0.5672, 0.9023], ["Ti", 0.0125, 0.9733, 0.8766], ["O", 0.3336, 0.1752, 0.9621], ["O", 0.6632, 0.4723, 0.7261], ["Ho", 0.8256, 0.3566, 0.8928], ["O", 0.8249, 0.3416, 0.7267], ["O", 0.0233, 0.0011, 0.6729], ["Ti", 0.9545, 0.5937, 0.802], ["O", 0.6637, 0.8241, 0.672], ["N", 0.0641, 0.8556, 0.9019], ["O", 0.1893, 0.9693, 0.8481], ["N", 0.9989, 0.31, 0.9121], ["O", 0.4956, 0.758, 0.9007], ["N", 0.6945, 0.2048, 0.786], ["Ti", 0.5573, 0.0155, 0.7995], ["N", 0.8361, 0.6722, 0.9599], ["O", 0.5258, 0.0068, 0.6728], ["N", 0.0071, 0.5126, 0.6743]]}, "definitions": "The barrier for holes is the channel's valence edge less the insulator's, and that for electrons is the insulator's conduction edge less the channel's. By our own rule, the glass's valence edge passes over one filled level for every 20 anions, which in oxides usually puts it 0.2 to 0.7 eV under the highest, and with nitrogen can put it further. Its conduction edge passes over up to as many empty levels that are spread over fewer than ten atoms.", "run_times": ["r²SCAN and HSE06 on the channel's crystal in our DFT code (8 atoms): 8 s on 16 vCPUs (Intel Xeon).", "melt, quench and vibrations of the glass with PET-MAD, 6 runs (106 atoms): 894 to 1,368 s each on 4 vCPUs (AMD EPYC, Intel Xeon).", "r²SCAN relaxation of the glass in our DFT code, 6 runs (106 atoms): 441 to 1,061 s each on 16 vCPUs (AMD EPYC, Intel Xeon).", "levels of the glass in our DFT code, once with HSE06 and twice with dielectric-dependent PBE0, 6 runs (106 atoms): 370 to 602 s each on 16 vCPUs (AMD EPYC, Intel Xeon).", "melt and quench of the insulator on the channel with PET-MAD, 10 runs (279 atoms): 581 to 1,340 s each on 16 vCPUs (AMD EPYC, Intel Xeon).", "r²SCAN relaxation of the stack in our DFT code, 10 runs (375 atoms): 239 to 517 s each on 16 vCPUs (AMD EPYC, Intel Xeon)."]}